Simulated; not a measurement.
{"formula": "Ti2PdAl8", "space_group": "P4/mmm", "property": "optical response and colour of a metal", "method": {"name": "r²SCAN", "program": "dft", "known_error": "In our tests on 21 metals, its reflectance near 633 nm missed the measured one by 4 percentage points in the median, but by 19 to 28 in copper, TiN and AuAl₂, and in an earlier test by 38 in VN."}, "notes": ["The spectrum is that of independent particles, without local fields or spin–orbit coupling. The free electrons' damping isn't calculated, but taken as 0.1 eV. The transitions between bands are smeared by 0.1 eV, and their lifetimes, which would smooth peaks and dips, are left out.", "A reflectance is a flat surface's at normal incidence, and the colour is that of its mirror reflection in daylight. They and ε are means over polarisations. The film is free-standing and has that mean ε, and the sunlight is AM1.5G. The sphere is far smaller than the wavelength, and a value for a range is a mean over photon energy. The dip is the lowest clear local minimum from 390 to 750 nm, and its place is only rough.", "The lowest plasmon is taken as the first energy at which ε₁ rises through zero with an ε₂ under 2, or under 5 if that zero is sharp. The strongest peak of energy loss can lie far higher. Over 8 eV ε₁ often grazes zero, so the plasmon can be many eV wide, and another zero could have counted. Its energy hasn't been tested against measurement."], "values": {"unscreened_plasma_energy_of_free_electrons_eV": 3.87, "least_unscreened_plasma_energy_over_polarisations_eV": 2.74, "polarisation_of_plasmon_and_onset": "across c", "lowest_plasmon_eV": 16.6, "interband_onset_eV": null, "reflectance_percent": {"450 nm": 51, "550 nm": 50, "633 nm": 51, "650 nm": 50}, "permittivity_at_633_nm": {"ε1": 4.6, "ε2": 20}, "dip_in_reflectance": {"wavelength_nm": 390, "reflectance_percent": 49}, "interband_ε2": {"0.5 eV": 68, "0.75 eV": 41, "1 eV": 32, "1.25 eV": 23, "1.5 eV": 20, "2 eV": 20, "3 eV": 17, "5 eV": 12}, "colour_CIELAB": {"L*": 77, "a*": 1, "b*": -1, "C*": 1}, "sunlight_absorbed_by_an_opaque_piece_percent": 43, "daylight_through_a_10_nm_film_percent": 22, "width_of_hyperbolic_range_eV": 0.0, "absorption_of_a_small_sphere_in_water_um2_per_um3": {"400 to 700 nm": 13, "700 to 1350 nm": 6.3}, "mean_interband_ε2_from_800_to_2500_nm": 34}, "structure": {"cell": {"a": 4.067, "c": 10.622}, "sites": [["Ti", "2g", 0, 0, 0.3211], ["Pd", "1a", 0, 0, 0], ["Al", "2e", 0, 0.5, 0.5], ["Al", "2h", 0.5, 0.5, 0.3143], ["Al", "4i", 0, 0.5, 0.1379]], "relaxed_in": "r²SCAN", "starting_structure": "a calculated one from the Alexandria database"}, "ground_state": {"method": "r²SCAN", "program": "dft", "energy_above_hull_meV_per_atom": 59, "magnetic_order": "none"}, "notes_on_the_results": {"notes": ["The free electrons' plasma energy is 3.87 eV (4.3 across c and 2.7 along c). The plasmon is given for light polarised across c, where the crystal conducts best. That polarisation's ε₁ first rises through zero at 1.56 eV, but with an ε₂ of 16 that is too damped to count as a plasmon. The lowest zero that is sharp, or has little loss, is the plasmon at 16.60 eV.", "For light polarised across c, the ε₂ of the transitions between bands is already over 1 at 0.3 eV, the lowest energy that is looked at, so no onset is given. A clear window, in which it stays under 1 just above the plasmon, is looked for only where the plasmon lies under 5 eV.", "The absorption of a small sphere of it in water has no strong, clear peak between 0.5 and 5 eV, but rises to 40 μm² per μm³ by 5 eV. The sphere's plasmon needs ε₁ near −3.5 and a small ε₂.", "From 2.56 eV to 3.01 eV, ε₁ is negative for one polarisation and positive for another, and that is the widest of several such stretches. But to count as hyperbolic it has to be larger in size than ε₂ in both, and no such range is 0.05 eV wide. Within that stretch it comes nearest at 2.76 eV, where ε is 2.8 + 17i across c and −3.3 + 19i along c."]}, "run_times": {"this_property": ["r²SCAN single point with independent-particle optics (11 atoms, 324 k-points, 162-point k-mesh for the optics, 103 bands, k·p interpolation between the k-points): 56 s on 4 vCPUs (AMD EPYC)."]}}